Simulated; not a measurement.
{"material": "amorphous B₄₅Zn₂₂Al₁₇Ca₁₆ oxide", "nominal_atomic_percent": {"Al": 7.36, "B": 19.48, "Ca": 6.93, "O": 56.71, "Zn": 9.52}, "how_its_cells_were_made": "The learned potential PET-MAD-S 1.6 cooled 6 melts of about 100 atoms (starting temperature 2600 to 3400 K) at 71 to 94 K/ps, with its pressure corrected to DFT's, to 45% of their starting temperature, and then to 300 K in a few ps. VASP, in r²SCAN+rVV10 without spin, then relaxed each glass's atoms and volume at 0 K. Springs kept the hot anions from pairing. So fast a quench leaves more disorder than a real glass has, and the composition may really crystallise or unmix.", "cell": "Number 1 of 6. One cell's values scatter about the glass's.", "atoms_in_the_cell": {"Al": 7, "B": 19, "Ca": 7, "O": 55, "Zn": 9}, "structure": {"method": "A learned potential's quench, last relaxed in r²SCAN+rVV10 by our DFT code.", "cubic_cell_side_angstrom": 10.251, "positions_angstrom": {"Al": [[9.81, 7.23, 3.06], [3.64, 0.64, 6.14], [0.74, 9.81, 4.39], [9.21, 6.59, 7.78], [1.25, 8.73, 7.89], [5.17, 0.83, 8.96], [6.28, 4.51, 6.8]], "B": [[5.24, 1.81, 1.66], [8.96, 0.88, 2.79], [2.15, 7.3, 1.7], [7.98, 8.15, 1.09], [3.09, 4.97, 1.87], [7.26, 0.6, 4.61], [3.4, 8.98, 4.11], [0.19, 2.31, 8.58], [3.95, 8.37, 8.98], [9.03, 5.11, 0.19], [8.78, 4.04, 6.31], [5.11, 3.94, 2.87], [9.85, 4.5, 4.26], [5.56, 6.81, 8.26], [7.18, 6.92, 5.64], [0.91, 0.99, 6.48], [3.68, 4.96, 6.4], [5.03, 1.86, 4.14], [9.49, 8.96, 9.54]], "Ca": [[5.49, 5.26, 0.27], [7.53, 2.29, 0.31], [2.07, 2.5, 3.65], [1.38, 5.31, 9.17], [1.28, 9.84, 1.27], [1.43, 6.14, 5.64], [4.93, 9.18, 1.55]], "O": [[8.77, 8.47, 8.48], [8.98, 9.01, 0.57], [7.0, 0.75, 8.79], [1.79, 1.86, 1.43], [2.23, 1.16, 7.04], [7.73, 0.52, 3.34], [7.67, 3.41, 6.96], [5.6, 1.01, 0.63], [10.05, 0.08, 2.96], [10.22, 4.67, 0.7], [4.24, 8.19, 3.42], [4.94, 0.41, 7.23], [3.62, 4.09, 2.8], [4.66, 9.4, 9.52], [0.92, 4.38, 4.28], [8.26, 7.44, 2.22], [1.35, 2.98, 8.88], [0.63, 9.68, 6.52], [6.06, 7.87, 7.6], [8.34, 7.2, 6.34], [6.53, 7.89, 4.93], [9.53, 4.97, 6.93], [8.02, 0.26, 5.73], [5.5, 3.17, 1.55], [4.2, 2.33, 9.08], [2.27, 9.55, 3.54], [9.1, 6.0, 9.41], [4.73, 1.23, 2.78], [3.64, 9.26, 5.44], [2.88, 8.14, 0.95], [5.98, 0.96, 4.84], [0.52, 9.4, 9.36], [5.57, 3.18, 3.95], [3.74, 6.0, 5.53], [8.97, 3.7, 4.99], [3.8, 1.83, 4.89], [4.65, 3.99, 6.61], [0.81, 1.22, 5.09], [9.26, 5.58, 3.57], [8.96, 1.99, 2.02], [6.72, 5.64, 5.55], [4.49, 7.02, 9.14], [0.8, 7.55, 1.9], [0.66, 7.1, 7.62], [2.53, 4.77, 7.14], [10.16, 1.68, 7.34], [7.79, 4.71, 0.71], [2.91, 8.52, 8.17], [3.12, 4.69, 0.53], [6.11, 5.55, 8.27], [6.76, 8.08, 0.51], [2.64, 6.16, 2.35], [5.69, 5.31, 2.72], [9.45, 2.24, 9.5], [0.03, 8.12, 4.51]], "Zn": [[8.07, 1.44, 7.33], [2.93, 2.66, 0.18], [5.03, 6.56, 4.19], [6.91, 9.03, 8.99], [7.6, 5.39, 2.59], [5.58, 9.12, 6.12], [2.98, 2.9, 7.66], [9.05, 8.93, 6.01], [0.16, 2.78, 0.99]]}}, "density": {"method": "The volume that VASP's r²SCAN+rVV10 gave after the learned potential's quench.", "known_error": "It was 4% from the measured density (root mean square) in 45 oxide glasses and dense films.", "g_per_cm3": 3.3}, "thermal_conductivity": {"method": "Calculated by the harmonic theory of Allen and Feldman, in r²SCAN+rVV10 without spin, by our plane-wave PAW DFT code. That relaxed the cell's atoms again at its volume, to 0.003 eV/Å, and found its force constants by perturbation theory, at 500 eV and Γ. They were interpolated to 4×4×4 wavevectors, with the long-ranged forces of the Born charges. A mode's diffusivity sums its couplings to the others by the heat flux, and we gave that sum's delta function a Gaussian's standard deviation of 1.5 meV, which is four spacings of the lower half of the modes. The modes have Bose–Einstein statistics, and the structure is frozen at every temperature. Anharmonicity, the long free paths of sound waves, any electrons' heat and a film's interfaces are left out.", "known_error": "It usually reads low, and it failed its check on films. For about 55 bulk oxide glasses at room temperature, it gave a median 0.8 of the measured value, and 0.65 to 1.1 for eight in ten. About a quarter of those were measured as diffusivities, which we multiplied by our own heat capacities. For 19 oxide and nitride films the median was 0.8 too, but that range was 0.5 to 1.6, and it predicted the changes between one laboratory's films no better than assuming none. In–Zn and In–Ga–Zn oxides read 0.45 to 0.75, and no oxide of Hf or Zr could be checked. Other temperatures are nearly unchecked, and the cold values can be much lower still, as Si₃N₄'s was at 100 K.", "at_300_k_w_per_m_k": 0.73, "along_x_y_and_z_at_300_k_w_per_m_k": [0.806, 0.641, 0.741], "by_temperature_w_per_m_k": {"100 K": 0.415, "150 K": 0.546, "200 K": 0.629, "250 K": 0.687, "300 K": 0.73, "400 K": 0.788, "500 K": 0.825, "600 K": 0.851}}, "dielectric_response": {"method": "Perturbation theory in r²SCAN+rVV10 by our DFT code, on a shifted 2×2×2 mesh, with the ions' part from the harmonic modes at Γ. One soft mode can dominate that part in a cell.", "known_error": "These weren't themselves checked against measurements. In 356 oxide cells both constants were a median 2% above those of a method in VASP, whose static constant erred by about 25% against measured oxides. That one was 1.6 to 1.8 times too high for five of nine films with much La or Zr, and only 0.4 to 0.6 of the four highest measured constants, those of Nb₂O₅, SrTa₂O₆, LaLuO₃ and a bismuth borate.", "electronic_dielectric_constant": 2.87, "static_dielectric_constant": 9.35, "mean_born_charges_e": {"Al": 2.8, "B": 2.18, "Ca": 2.41, "O": -1.76, "Zn": 2.09}}, "run_times": ["r²SCAN+rVV10 relaxation, perturbation theory with a field and Allen–Feldman sums in our DFT code (97 atoms): 389 s on 16 vCPUs (AMD EPYC)."]}